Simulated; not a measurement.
{"formula": "Cs4UBr7", "space_group": "C2/m", "property": "relaxed structure and formation energy", "method": {"name": "r²SCAN+U (U = 1 eV on uranium)", "program": "dft", "known_error": "On oxides and halides of Ce and uranium in our tests, it missed measured formation enthalpies by 0.04 eV per atom on average."}, "notes": ["A learned potential took the relaxation's first steps, and DFT finished it. No distortion of lower symmetry was looked for, except any that an order of spins or orbitals brings, so the crystal may be unstable against one.", "The values with spin–orbit coupling rest on a further run, with no atom moved and the spins started along c. All the others leave it out.", "The hull is built from a list of measured and predicted phases of these elements, in the same method. Most of those were relaxed by a learned potential and then loosely by DFT, which in a few left the potential's cell as it was.", "The energies of the metals with a U, and of O₂, F₂ and Cl₂, each have a shift that is fitted to measured formation enthalpies.", "A label such as Cs1 counts that element's sites, in the structure's order.", "The formation energy is relative to bcc Cs, uranium's fitted energy and solid Br₂.", "Our list of phases has no other structure of this formula, so none was compared.", "The moments on uranium are the spins alone, without the orbital moment, which opposes the spin and is usually as large or larger. The real moments on uranium, and their order, may be quite different, or they may vanish.", "Uranium has no stable isotope, so this crystal is radioactive.", "The formation energy isn't corrected for spin–orbit coupling.", "In our tests on UO₂, CeO₂ and CeF₃, the gap in r²SCAN+U was about 1 to 3 eV too narrow (against the measured gaps in Chen and Kaltsoyannis, J. Phys. Chem. C 126, 11426, 2022; Lukens et al., Chemical Science, 2023; and Itoh et al., Journal of Luminescence, 2009).", "With spin–orbit coupling a gap in r²SCAN+U is usually too narrow, so it needn't be nearer the real one than the gap without.", "r²SCAN+U can choose the wrong magnetic order, or give one to a crystal that really has none."], "caution": "Some of these results are doubtful; see the notes after them.", "structure": {"cell": {"a": 18.198, "b": 5.939, "c": 12.343, "beta": 124.19}, "sites": [["Cs", "4i", 0.2681, 0, 0.6559], ["Cs", "4i", 0.4249, 0, 0.237], ["U", "2a", 0, 0, 0], ["Br", "2b", 0, 0.5, 0], ["Br", "4i", 0.078, 0, 0.2774], ["Br", "4i", 0.1714, 0, 0.036], ["Br", "4i", 0.3613, 0, 0.4591]], "relaxed_in": "r²SCAN+U (U = 1 eV on uranium)", "before_relaxation": {"source": "a calculated one from the Alexandria database", "space_group": "C2/m", "cell": {"a": 18.379, "b": 5.925, "c": 12.561, "beta": 123.48}, "sites": [["Cs", "4i", 0.2698, 0, 0.6586], ["Cs", "4i", 0.4268, 0, 0.2417], ["U", "2a", 0, 0, 0], ["Br", "2b", 0, 0.5, 0], ["Br", "4i", 0.0739, 0, 0.2699], ["Br", "4i", 0.1692, 0, 0.0363], ["Br", "4i", 0.3608, 0, 0.4591]]}}, "values": {"formation_energy_eV_per_atom": -1.954, "energy_above_hull_meV_per_atom": 51, "band_gap_eV": 2.19, "gap_is_direct": true, "least_direct_gap_eV": 2.19, "density_g_per_cm3": 4.0, "volume_Å3_per_atom": 45.97, "magnetic_order": "ferromagnetic", "kind_of_order_is_decided_in_this_method": false, "net_moment_μB_per_formula_unit": 3.0, "band_gap_with_spin_orbit_eV": 1.91, "dimensions_of_bonding": 3, "is_polar": false, "nearest_neighbours_Å": {"U–Br": 2.88, "Cs–Br": 3.52}, "neighbours": {"Cs1": "9 Br (7 at 3.55 to 3.96 and 2 at 4.45 Å)", "Cs2": "8 Br at 3.52 to 4.08 Å", "U": "6 Br (2 at 2.88, 2 at 2.89 and 2 at 2.97 Å) [UBr₆ octahedron]", "Br1": "2 U at 2.97 Å (180° apart) and 4 Cs (2 at 3.86 and 2 at 3.96 Å)", "Br2": "1 U at 2.88 Å and 5 Cs (2 at 3.84, 2 at 3.91 and 1 at 3.95 Å)", "Br3": "1 U at 2.89 Å and 5 Cs (1 at 3.82, 2 at 4.08 and 2 at 4.45 Å)", "Br4": "5 Cs at 3.52 to 3.66 Å"}, "lowest_mixture_of_other_formulas": [{"formula": "Cs3UBr6", "space_group": "P2_1/c", "share_of_atoms": 0.833, "formation_energy_eV_per_atom": -2.001, "structure_is_by_analogy": true}, {"formula": "CsBr", "space_group": "Pm-3m", "share_of_atoms": 0.167, "formation_energy_eV_per_atom": -2.027, "structure_is_from": "the Materials Project"}], "energy_above_that_mixture_meV_per_atom": 51}, "notes_on_the_results": {"notes": ["The lowest orders that were compared lie within 1 meV per magnetic atom of each other, so in this method the crystal would order only below about 10 K, if at all, unless other pairs of spins couple more strongly.", "Through its 6 Br, U shares corners with 2 U (U–Br–U 180°). That count leaves out Cs.", "The magnetic order is undecided, since the lowest states are too close to rank with confidence.", "Occupations of the f shells' natural orbitals, out of 1 for each spin, with U = 1 eV on uranium: U, majority 1.00 × 3, 0.05 × 2, 0.03, 0.00 and minority 0.04 × 2, 0.03, 0.01 × 3, 0.00. These 5f orbitals are found without spin–orbit coupling, which would mix them, so the real states are combinations of them.", "The electrons with a U may settle in several states, and this is the lowest that a search found in this cell.", "The band gap is direct, at the zone-boundary point k = (0, 0, 0.5). Both edges of the gap belong to the majority spin. The valence bands are as high at Γ, to within 0.01 eV. Here k is in the reciprocal axes of the conventional cell."]}, "run_times": {"relaxation_and_ground_state": ["The learned potential PET-OMat, first guess at the structure, which DFT may not use (12 atoms): 10 s on 4 vCPUs (AMD EPYC).", "r²SCAN+U single point, 9 runs: from 22 s (12 atoms, 20 k-points, spin-polarised, light settings) to 3.3 min (12 atoms, 24 k-points, spin-polarised) on 4 vCPUs (Intel Xeon), summing to 9.8 min.", "r²SCAN+U single point, 3 runs (24 atoms, spin-polarised, light settings): from 12 s (8 k-points) to 31 s (10 k-points) on 16 vCPUs, summing to 60 s.", "r²SCAN+U search for the lowest filling of the orbitals, 2 runs (12 atoms, 9 k-points, spin-polarised, light settings): 41 to 92 s each on 4 vCPUs (Intel Xeon).", "r²SCAN+U relaxation, 4 runs (spin-polarised): from 2.1 min (12 atoms, 81 k-points, 2 steps) to 7.9 min (24 atoms, 40 k-points, 2 steps) on 16 vCPUs (Intel Xeon), summing to 17 min.", "r²SCAN+U single point with band energies, 3 runs (12 atoms, spin-polarised): from 24 s (80 k-points, bands at 25 k-points) to 88 s (80 k-points, bands at 62 k-points) on 16 vCPUs, summing to 2.3 min.", "r²SCAN+U+SOC single point with band energies, 2 runs (12 atoms, 16 k-points): 94 s (bands at 13 k-points) and 8.9 min (with a search for the band edges over many further k-points) on 16 vCPUs (Intel Xeon).", "Together these used 9.0 vCPU-hours."]}}